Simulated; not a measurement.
{"formula": "Mn2CuAu6", "space_group": "P4_2/mnm", "property": "relaxed structure and formation energy", "method": {"name": "r²SCAN", "program": "our DFT code", "known_error": "On magnetic metals in our tests, it missed measured formation enthalpies by 0.08 eV per atom and volumes by 2% on average. Its competing phases and elements may have used any of our builds. Put on one zero, their energies agreed within 0.13 meV per atom in nine of ten, but about one magnetic run in fifty ended in another state."}, "notes": ["A learned potential took the relaxation's first steps, and DFT finished it. No distortion of lower symmetry was looked for, except any that an order of spins or orbitals brings, so the crystal may be unstable against one.", "The values with spin–orbit coupling rest on a further run, with no atom moved and the spins started along c. All the others leave it out. In our tests on six compounds, our DFT code and VASP differed by 0.01 eV per atom on average in the coupling's effect on the formation energy.", "The hull is built from a list of measured and predicted phases of these elements, in the same method. Most of those were relaxed by a learned potential and then loosely by DFT, which in a few left the potential's cell as it was.", "In our tests the cohesive energies of 22 transition metals missed by 0.4 eV per atom on average, and a compound carries its elements' errors in proportion.", "The states at the Fermi level are averaged over about 0.1 eV.", "A label such as Au1 counts that element's sites, in the structure's order.", "The formation energy is relative to antiferromagnetic δ-Mn (lower in r²SCAN than its usual form), fcc Cu and fcc Au.", "Our list of phases has no other structure of this formula, so none was compared.", "r²SCAN can give a metal moments that are too large, or that the real one lacks, and can choose the wrong order."], "caution": "Some of these results are doubtful; see the notes after them.", "values": {"formation_energy_eV_per_atom": -0.208, "energy_above_hull_meV_per_atom": 10, "cohesive_energy_eV_per_atom": 3.64, "band_gap_eV": 0.0, "states_at_fermi_level_per_eV_per_atom": 0.31, "unenhanced_sommerfeld_coefficient_mJ_per_K2_per_mol_of_atoms": 0.73, "density_g_per_cm3": 15.33, "volume_Å3_per_atom": 16.32, "magnetic_order": "ferromagnetic", "kind_of_order_is_decided_in_this_method": false, "net_moment_μB_per_formula_unit": 8.68, "formation_energy_with_spin_orbit_eV_per_atom": -0.218, "band_gap_with_spin_orbit_eV": 0.0, "states_at_fermi_level_with_spin_orbit_per_eV_per_atom": 0.31, "dimensions_of_bonding": 3, "is_polar": false, "nearest_neighbours_Å": {"Cu–Au": 2.68, "Mn–Au": 2.77}, "neighbours": {"Mn": "10 Au at 2.77 to 2.92 Å and 2 Cu at 2.96 Å [cuboctahedron]", "Cu": "8 Au (4 at 2.68 and 4 at 2.76 Å) and 4 Mn at 2.96 Å [cuboctahedron]", "Au1": "2 Cu at 2.68 Å, 4 Mn (2 at 2.78 and 2 at 2.92 Å) and 6 Au (4 at 2.87 and 2 at 2.92 Å) [cuboctahedron]", "Au2": "1 Cu at 2.76 Å, 3 Mn (2 at 2.77 and 1 at 2.83 Å) and 8 Au at 2.87 to 3.01 Å [cuboctahedron]"}, "lowest_mixture_of_other_formulas": [{"formula": "MnAu2", "space_group": "I4/mmm", "share_of_atoms": 0.5, "formation_energy_eV_per_atom": -0.299, "structure_is_from": "the Materials Project"}, {"formula": "MnAu4", "space_group": "I4/m", "share_of_atoms": 0.278, "formation_energy_eV_per_atom": -0.199, "structure_is_from": "the Materials Project"}, {"formula": "CuAu", "space_group": "P4/mmm", "share_of_atoms": 0.222, "formation_energy_eV_per_atom": -0.055, "structure_is_from": "the Materials Project"}], "energy_above_that_mixture_meV_per_atom": 10}, "structure": {"cell": {"a": 8.507, "c": 4.058}, "sites": [["Mn", "4f", 0.321, 0.321, 0], ["Cu", "2a", 0, 0, 0], ["Au", "4g", 0.354, 0.646, 0], ["Au", "8i", 0.0121, 0.6763, 0]], "relaxed_in": "r²SCAN", "before_relaxation": {"source": "a calculated one from the Alexandria database", "space_group": "P4_2/mnm", "cell": {"a": 8.532, "c": 4.137}, "sites": [["Mn", "4f", 0.3203, 0.3203, 0], ["Cu", "2a", 0, 0, 0], ["Au", "4g", 0.3545, 0.6455, 0], ["Au", "8i", 0.0132, 0.6764, 0]]}}, "notes_on_the_results": {"notes": ["The magnetic order is undecided, since the lowest states are too close to rank with confidence."]}, "run_times": {"relaxation_and_ground_state": ["The learned potential PET-OMat, first guess at the structure, which DFT may not use (18 atoms): 13 s on 4 vCPUs (AMD EPYC).", "Our DFT code, r²SCAN single point (18 atoms, 32 k-points, spin-polarised): 54 s on 4 vCPUs (Intel Xeon).", "Our DFT code, r²SCAN single point, 18 runs (spin-polarised): from 10 s (18 atoms, 256 k-points, light settings) to 4.6 min (72 atoms, 64 k-points, light settings) on 16 vCPUs, summing to 22 min.", "Our DFT code, r²SCAN relaxation, 2 runs (spin-polarised): 12 s (18 atoms, 126 k-points, 4 steps) and 3.0 min (36 atoms, 144 k-points, 6 steps) on 16 vCPUs.", "Our DFT code, r²SCAN single point with band energies (18 atoms, 288 k-points, bands at 103 k-points, spin-polarised): 75 s on 16 vCPUs (Intel Xeon).", "Our DFT code, r²SCAN single point with density of states (18 atoms, 64 k-points, 512-point k-mesh for the density of states, spin-polarised): 54 s on 16 vCPUs (Intel Xeon).", "Our DFT code, r²SCAN+SOC single point with density of states (18 atoms, 64 k-points, 512-point k-mesh for the density of states): 1.9 min on 16 vCPUs (Intel Xeon).", "Together these used 7.9 vCPU-hours."]}}